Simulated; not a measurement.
{"formula": "Zn2InSbO6", "space_group": "R3", "property": "electronic permittivity and Born charges", "method": {"name": "HSE06 perturbation theory, with the ions held, on the structure from r²SCAN", "program": "dft", "known_error": "In our tests of HSE06 on 19 crystals without moments, the electronic permittivity was typically 2% from the measured one, and at worst 35% too low."}, "notes": ["The indices and the reflectance, at normal incidence, hold well below the gap and above the vibrations, and the polarisability is by Clausius and Mossotti's relation. A single permittivity is a mean over directions, and the single index and the reflectance follow from the mean electronic permittivity. The principal indices are listed lowest first, and the birefringence is their spread.", "Tensors have x along a and y in the plane of a and b, and a Born tensor is that of the atom at its site's listed position, with a row for each direction of the field. An element's sites are numbered in the structure's order.", "The structure's stability wasn't tested in HSE06.", "The values leave out spin–orbit coupling.", "The remaining notes are on the crystal's structure and ground state.", "The gap of an oxide of Zn, Cd, In or tetravalent Sn in r²SCAN is often half the real one."], "structure": {"cell": {"a": 5.281, "c": 14.074}, "sites": [["Zn", "3a", 0, 0, 0], ["Zn", "3a", 0, 0, 0.4951], ["In", "3a", 0, 0, 0.218], ["Sb", "3a", 0, 0, 0.7113], ["O", "9b", 0.0022, 0.7089, 0.6197], ["O", "9b", 0.0271, 0.339, 0.7808]], "relaxed_in": "r²SCAN", "starting_structure": "a calculated one, made by putting other elements into a structure from the Materials Project or the Crystallography Open Database and relaxing it with the learned potential PET-OMat"}, "values": {"electronic_permittivity": 4.02, "refractive_index": 2.01, "principal_refractive_indices": [1.983, 2.016, 2.016], "birefringence": 0.033, "reflectance_below_the_gap": 0.112, "electronic_polarisability_Å3_per_formula_unit": 13.6, "electronic_permittivity_tensor": [[4.07, 0, 0], [0, 4.07, 0], [0, 0, 3.93]], "born_charges_e": [{"site": "Zn1", "mean": 2.3, "tensor": [[2.45, -0.01, 0], [0.01, 2.45, 0], [0, 0, 1.98]]}, {"site": "Zn2", "mean": 2.38, "tensor": [[2.37, 0.1, 0], [-0.1, 2.37, 0], [0, 0, 2.4]]}, {"site": "In", "mean": 3.57, "tensor": [[3.55, -0.26, 0], [0.26, 3.55, 0], [0, 0, 3.62]]}, {"site": "Sb", "mean": 4.77, "tensor": [[4.78, 0.24, 0], [-0.24, 4.78, 0], [0, 0, 4.74]]}, {"site": "O1", "mean": -2.16, "tensor": [[-2.03, 0.14, -0.12], [0.19, -2.31, -0.48], [-0.21, -0.47, -2.14]]}, {"site": "O2", "mean": -2.18, "tensor": [[-2.05, 0.09, 0.29], [0.09, -2.39, -0.47], [0.4, -0.52, -2.1]]}]}, "ground_state": {"method": "r²SCAN", "program": "dft", "energy_above_hull_meV_per_atom": 13, "magnetic_order": "none"}, "run_times": {"this_property": ["HSE06 single point (10 atoms, 50 k-points): 7 s on 16 vCPUs (AMD EPYC).", "HSE06 DFPT permittivity and Born charges with their ground state (10 atoms, 50 k-points, further k-points of its own for the field's response): 58 s on 16 vCPUs (AMD EPYC).", "Together these used 17 vCPU-minutes."]}}